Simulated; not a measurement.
{"material": "P-6m2 LiPd(10-11) on Pm-3m ScRh₃(111)", "family": "joints between two conductors", "design": {"substrate": "ScRh3", "film": "LiPd", "fit": 1}, "method": "One abrupt interface between two stoichiometric slabs in vacuum, at 0 K, with the film strained to the substrate. Indices are on the axes of each space group's standard setting. Each crystal was relaxed beforehand in r²SCAN+rVV10 in VASP. The learned potential PET-MAD ranked its faces and endings, and with D3 chose the arrangement, and but for magnetic metals and some other magnets set the film's thinning and inner displacements and each slab's far face, which DFT holds as they are. r²SCAN+rVV10 in our DFT code (PAW, 480 eV, dipole correction) relaxed up to 6 Å on each side of the interface, and the same atoms of each slab alone, for up to three pairs of endings. The values are those of the pair with the highest work of separation less the cost of its two cuts, which is the potential's less what the bare slabs gain in DFT.", "check_against_measurements": {"summary": "The works were compared with published values for 30 pairs. The 6 pairs of solid elements, whose values rest on estimated surface energies, were 0.27 J/m² off (root mean square), but the 24 of a metal on a carbide, nitride or boride, mostly measured as liquid drops and then raised by 28% (the median by which the solid metals' calculated surface energies exceed their liquids' measured surface tensions), were 1.3 J/m² too high on average, and their differences hardly beat predicting none (1.15 against 1.26 J/m²). The work functions of 41 faces, nearly all of elements, were 0.31 eV off, and 0.11 eV too low on average. Works between other compounds, and the distance, are unchecked. About a fifth of the library was added after this comparison: most of its magnets, ordered alloys and semimetals, every crystal of over 24 atoms, and those with Pr, Nd or a noble gas.", "properties": {"work of separation": {"bar": "missed, with an error in a change of 1.18 J/m², against a bar of 0.45 and 1.44 for predicting no change", "least_change_taken_as_resolved": "1.45 J/m²"}, "contact potential": {"bar": "missed, with an error in a change of 0.41 eV, against a bar of 0.30 and 0.82 for predicting no change", "least_change_taken_as_resolved": "0.45 eV"}}}, "warnings": ["Nothing tests how far the two crystals would react in time, or whether this interface could be grown. Other faces, endings or oxygen contents can give very different values."], "substrate": {"formula": "ScRh3", "space_group": "Pm-3m", "lattice_lengths_A": [3.891, 3.891, 3.891], "face": "(111)", "cells_in_the_ending": 1, "outer_planes_before_relaxing": "ScRh₃, ScRh₃ at 2.2 Å", "on_the_relaxed_bare_face": "each element's outermost atom lies at a depth of 0.0 Å for Sc and 0.1 Å for Rh", "bare_work_function_eV": 4.33}, "film": {"formula": "LiPd", "space_group": "P-6m2", "lattice_lengths_A": [2.76, 2.76, 4.127], "face": "(10-11)", "cells_in_the_ending": 1, "outer_planes_before_relaxing": "Li, Pd at 0.3 Å, Li at 2.1 Å, Pd at 2.4 Å", "on_the_relaxed_bare_face": "each element's outermost atom lies at a depth of 0.0 Å for Li and 0.6 Å for Pd", "note": "The lattice lengths are the unstrained crystal's, and the bare levels the strained film's.", "bare_work_function_eV": 3.73}, "fit": "4 cells of LiPd(10-11) on 2 of ScRh₃(111), with [1-210] along [10-1], in 52.4 Å² and 96 atoms; the film is strained by −0.1% and −0.3% in the plane and +0.3% along its normal", "values": {"work_of_separation_J_per_m2": 2.91, "shortest_distance_across_A": 2.43, "contact_potential_eV": -0.6}, "standard_errors": {}, "definitions": {"work_of_separation_J_per_m2": "The energy to part the interface into two relaxed slabs, with the film still strained.", "shortest_distance_across_A": "The shortest distance between an atom of the substrate and one of the film.", "contact_potential_eV": "The film's work function less the substrate's, on the bare faces that join."}, "search": ["the learned potential PET-MAD, with D3's dispersion, relaxed 32 placings, and has a work of separation of 3.27 J/m² for this one", "ScRh₃ ends, before relaxing and in one cell of its face, in ScRh₃, ScRh₃ at 2.2 Å", "LiPd ends, before relaxing and in one cell of its face, in Li, Pd at 0.3 Å, Li at 2.1 Å, Pd at 2.4 Å"], "other_endings": [], "bonding": "shortest distance across 2.43 Å (Li–Rh, the film's atom first); contacts within 1.17 times their covalent radii and 0.7 Å of both atoms' shortest: Li–Rh 17.2 per nm² at 2.43–2.79 Å, Pd–Rh 17.2 per nm² at 2.63–2.93 Å, Li–Sc 5.7 per nm² at 2.67–2.94 Å, Pd–Sc 5.7 per nm² at 2.69–2.92 Å", "structure": {"cell_A": [[5.503, 0.0, 0.0], [0.0, 9.531, 0.0], [0.0, 0.0, 38.4]], "symbols": "Sc Rh Rh Rh Sc Rh Rh Rh Sc Rh Rh Rh Sc Rh Rh Rh Sc Rh Rh Rh Sc Rh Rh Rh Sc Rh Rh Rh Sc Rh Rh Rh Sc Rh Rh Rh Sc Rh Rh Rh Sc Rh Rh Rh Sc Rh Rh Rh Pd Li Pd Li Pd Li Pd Li Pd Li Pd Li Pd Li Pd Li Pd Li Pd Li Pd Li Pd Li Pd Li Pd Li Pd Li Pd Li Pd Li Pd Li Pd Li Pd Li Pd Li Pd Li Pd Li Pd Li", "substrate_atoms": 48, "positions_from_the_learned_potential_A": [[2.75, 1.59, 7.34], [4.13, 3.97, 7.42], [0.0, 1.6, 7.42], [1.37, 3.97, 7.42], [5.5, 3.18, 9.61], [4.11, 0.8, 9.58], [2.75, 3.16, 9.58], [1.39, 0.8, 9.58], [5.5, 0.0, 11.82], [1.38, 2.38, 11.82], [2.75, 0.0, 11.82], [4.13, 2.38, 11.82], [2.75, 1.59, 14.07], [4.13, 3.96, 14.08], [0.0, 1.58, 14.08], [1.37, 3.95, 14.08], [5.5, 3.16, 16.34], [4.13, 0.81, 16.34], [2.75, 3.16, 16.34], [1.39, 0.8, 16.34], [0.01, 9.51, 18.47], [1.35, 2.42, 18.67], [2.76, 9.51, 18.53], [4.14, 2.42, 18.67], [0.0, 6.36, 7.34], [1.38, 8.74, 7.42], [2.75, 6.36, 7.42], [4.12, 8.73, 7.42], [2.75, 7.95, 9.61], [1.36, 5.57, 9.58], [5.5, 7.93, 9.58], [4.14, 5.57, 9.58], [2.75, 4.77, 11.82], [4.13, 7.15, 11.82], [0.0, 4.77, 11.82], [1.38, 7.15, 11.82], [5.5, 6.35, 14.04], [1.37, 8.74, 14.07], [2.75, 6.35, 14.06], [4.13, 8.74, 14.07], [2.75, 7.95, 16.27], [1.37, 5.56, 16.27], [0.0, 7.94, 16.28], [4.12, 5.56, 16.27], [2.74, 4.78, 18.42], [4.12, 7.18, 18.48], [5.49, 4.81, 18.47], [1.4, 7.18, 18.48], [0.02, 5.12, 31.06], [0.01, 2.59, 31.06], [1.39, 3.86, 29.09], [1.38, 1.33, 28.83], [0.01, 2.65, 27.04], [1.38, 4.84, 26.74], [1.39, 1.42, 25.0], [0.01, 3.61, 24.68], [1.38, 4.95, 22.93], [1.37, 2.39, 22.66], [5.5, 3.67, 20.83], [1.24, 5.94, 20.62], [1.39, 0.36, 31.06], [1.39, 7.36, 31.06], [2.76, 8.62, 29.09], [2.76, 6.1, 28.83], [1.39, 7.42, 27.04], [2.76, 0.07, 26.74], [2.76, 6.19, 24.98], [1.39, 8.37, 24.69], [2.76, 0.2, 22.94], [2.76, 7.17, 22.59], [1.37, 8.57, 20.81], [2.7, 1.25, 20.61], [2.77, 5.12, 31.06], [2.77, 2.59, 31.06], [4.14, 3.86, 29.09], [4.13, 1.33, 28.83], [2.76, 2.65, 27.04], [4.14, 4.84, 26.74], [4.14, 1.42, 25.01], [2.76, 3.62, 24.69], [4.14, 4.95, 22.92], [4.1, 2.4, 22.68], [2.75, 3.72, 20.86], [4.17, 5.93, 20.63], [4.14, 0.36, 31.06], [4.14, 7.36, 31.06], [0.01, 8.62, 29.09], [0.01, 6.1, 28.83], [4.14, 7.42, 27.04], [0.01, 0.07, 26.74], [0.01, 6.18, 24.99], [4.13, 8.37, 24.68], [0.01, 0.17, 22.97], [0.01, 7.18, 22.65], [4.12, 8.57, 20.81], [5.43, 1.25, 20.78]], "relaxed_positions_A": [[2.75, 1.59, 7.34], [4.13, 3.97, 7.42], [0.0, 1.6, 7.42], [1.37, 3.97, 7.42], [5.5, 3.18, 9.61], [4.11, 0.8, 9.58], [2.75, 3.16, 9.58], [1.39, 0.8, 9.58], [5.5, 0.0, 11.82], [1.38, 2.38, 11.82], [2.75, 0.0, 11.82], [4.13, 2.38, 11.82], [2.75, 1.58, 14.07], [4.13, 3.96, 14.08], [0.0, 1.6, 14.09], [1.37, 3.96, 14.08], [5.5, 3.16, 16.36], [4.13, 0.81, 16.34], [2.75, 3.16, 16.31], [1.38, 0.81, 16.34], [0.01, 9.5, 18.44], [1.35, 2.42, 18.67], [2.76, 9.49, 18.53], [4.14, 2.42, 18.67], [0.0, 6.36, 7.34], [1.38, 8.74, 7.42], [2.75, 6.36, 7.42], [4.12, 8.73, 7.42], [2.75, 7.95, 9.61], [1.36, 5.57, 9.58], [5.5, 7.93, 9.58], [4.14, 5.57, 9.58], [2.75, 4.77, 11.82], [4.13, 7.15, 11.82], [0.0, 4.77, 11.82], [1.38, 7.15, 11.82], [5.5, 6.35, 14.04], [1.38, 8.74, 14.07], [2.75, 6.36, 14.06], [4.13, 8.74, 14.07], [2.75, 7.95, 16.29], [1.37, 5.56, 16.27], [0.0, 7.95, 16.27], [4.13, 5.56, 16.27], [2.75, 4.77, 18.39], [4.12, 7.17, 18.48], [5.5, 4.8, 18.48], [1.4, 7.17, 18.48], [0.01, 5.08, 31.13], [0.01, 2.55, 31.13], [1.38, 3.82, 29.16], [1.38, 1.29, 28.89], [0.01, 2.61, 27.11], [1.38, 4.8, 26.81], [1.38, 1.4, 25.05], [0.0, 3.6, 24.73], [1.37, 4.95, 22.96], [1.37, 2.39, 22.69], [5.5, 3.68, 20.85], [1.25, 5.96, 20.62], [1.39, 0.32, 31.13], [1.38, 7.31, 31.13], [2.76, 8.58, 29.16], [2.75, 6.06, 28.89], [1.38, 7.37, 27.11], [2.75, 0.03, 26.81], [2.76, 6.16, 25.03], [1.38, 8.35, 24.73], [2.75, 0.2, 22.97], [2.74, 7.16, 22.6], [1.37, 8.57, 20.84], [2.71, 1.27, 20.58], [2.76, 5.08, 31.13], [2.76, 2.55, 31.13], [4.13, 3.82, 29.16], [4.13, 1.29, 28.89], [2.76, 2.61, 27.11], [4.13, 4.8, 26.81], [4.13, 1.4, 25.05], [2.75, 3.61, 24.74], [4.14, 4.95, 22.96], [4.1, 2.4, 22.7], [2.75, 3.74, 20.88], [4.19, 5.95, 20.63], [4.14, 0.32, 31.13], [4.14, 7.31, 31.13], [0.01, 8.58, 29.16], [0.0, 6.06, 28.89], [4.13, 7.37, 27.11], [0.0, 0.03, 26.81], [0.0, 6.16, 25.04], [4.12, 8.35, 24.73], [0.0, 0.17, 23.0], [-0.01, 7.18, 22.68], [4.12, 8.57, 20.84], [5.45, 1.26, 20.78]], "largest_force_eV_per_A": 0.022}, "run_times": ["structure search with the learned potential PET-MAD and D3 (96 atoms): 149 s on 16 vCPUs (AMD EPYC).", "r²SCAN+rVV10 relaxation of a slab in our DFT code, 3 runs (48 to 96 atoms): 36 to 250 s each on 16 vCPUs (AMD EPYC, Intel Xeon).", "r²SCAN+rVV10 single point of a slab in our DFT code, 3 runs (48 to 96 atoms): 26 to 453 s each on 16 vCPUs (AMD EPYC, Intel Xeon)."]}